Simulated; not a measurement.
{"formula": "Mg4Ag2In3", "space_group": "P-1", "property": "Bader charges", "method": {"name": "r²SCAN, with Bader's analysis of the density", "program": "our DFT code", "known_error": "In our tests on over 100 crystals, our DFT code's and VASP's mean charges of an element differed by 0.01 e in the median, and by about 0.3 e at most, in perchlorates, where our DFT code's match a calculation with all the electrons."}, "notes": ["Sites are numbered by element in the order of the structure's list, and are given only where an element's atoms differ by 0.05 e or more.", "A Bader charge is not an oxidation state: in a salt it's usually smaller, and in an alloy it also counts how the atoms share the space.", "Our own script averages the atoms' charges, and gives any maximum of the density on a bond between two like atoms of a non-metal or metalloid to those atoms.", "Electrons between the atoms, as in an electride, count as an atom's unless the density has a maximum there.", "The remaining notes are on the crystal's structure and ground state.", "The crystal's structure is within 0.1 Å of space group C2/m."], "structure": {"cell": {"a": 4.377, "b": 5.308, "c": 9.218, "alpha": 104.82, "beta": 90.1, "gamma": 114.08}, "sites": [["Mg", "2i", 0.0017, 0.005, 0.3252], ["Mg", "2i", 0.3313, 0.6627, 0.1078], ["Ag", "2i", 0.3313, 0.6612, 0.7813], ["In", "1a", 0, 0, 0], ["In", "2i", 0.3324, 0.6666, 0.4411]], "relaxed_in": "r²SCAN", "starting_structure": "a calculated one from the Alexandria database"}, "values": {"mean_charges_e": {"Mg": 1.47, "Ag": -1.28, "In": -1.11}, "charges_of_unlike_sites_e": {"In1": -1.51, "In2": -0.91}, "mean_basin_volumes_Å3": {"Mg": 7.5, "Ag": 29.8, "In": 32.7}}, "ground_state": {"method": "r²SCAN", "program": "our DFT code", "energy_above_hull_meV_per_atom": 53, "magnetic_order": "none"}, "run_times": {"this_property": ["Our DFT code, r²SCAN single point with Bader charges (9 atoms, 486 k-points): 21 s on 16 vCPUs (AMD EPYC)."]}}